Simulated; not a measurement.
{"formula": "YAu2Si", "space_group": "Cmcm", "property": "orbital make-up of the electronic states", "method": {"name": "r²SCAN, with Löwdin's projections of the states", "program": "our DFT code", "known_error": "In our tests on 61 crystals, our DFT code and VASP agreed within 0.05 eV on a centre and 1 point on a share nine times in ten, but another choice of orbitals often changes a share by 10 to 60% of itself, and typically moves a centre by 0.1 eV, or by 0.3 for an early metal's d and 0.7 for a metal's p."}, "notes": ["Our DFT code projects the states on free atoms' orbitals, made orthogonal by Löwdin's method, and our own script averages over energy, so counts and shares are approximate.", "A shell's centre is the mean energy of the middle 80% of its filled states, over all its element's atoms, and its marks are the means around their 10% and 90% points. Its count includes its share of the bonds, so a formally empty shell has one too.", "Energies are from the Fermi level, and states are counted down to −12 eV, or −17 for Y 4d and Si 3p. A shell may have gaps between its marks, so its centre is a mean and needn't be a level. Weight in a distant band can pull a mark far out, and the centre too.", "Densities of states are of both spins, and are converged to about 5%, except beside narrow peaks and in dips. Those at the Fermi level are averaged over about 0.1 eV, so beside a steep edge they take in its tail.", "The rest of the states lies in shells that aren't named, such as most elements' outer s, or in no orbital, as between the atoms. Most metals' empty p shells aren't projected on, so their neighbours' counts and shares take in part of that weight.", "The d shell of Y is wide enough to take in part of the neighbours' states, so its weight in the filled states and at the Fermi level can be too high.", "These states are calculated without spin–orbit coupling, which would split Au 5d."], "caution": "The crystal's structure or ground state is in some doubt; see the notes after the results.", "structure": {"cell": {"a": 4.152, "b": 10.369, "c": 7.067}, "sites": [["Y", "4c", 0, 0.0665, 0.25], ["Au", "8f", 0, 0.3644, 0.0498], ["Si", "4c", 0, 0.7804, 0.25]], "relaxed_in": "r²SCAN", "starting_structure": "a calculated one from the Alexandria database"}, "values": {"filled_shells": {"Y 4d": {"electrons_per_atom": 2.2, "centre_eV": -2.99, "lower_mark_eV": -7.4, "upper_mark_eV": -0.4}, "Au 5d": {"electrons_per_atom": 9.6, "centre_eV": -5.26, "lower_mark_eV": -6.6, "upper_mark_eV": -3.5}, "Si 3p": {"electrons_per_atom": 3.3, "centre_eV": -3.68, "lower_mark_eV": -7.2, "upper_mark_eV": -0.6}}, "states_at_the_fermi_level_per_eV_per_atom": 0.36, "mean_states_per_eV_per_atom_in_ranges_from_the_fermi_level": {"−1.5 to 0 eV": 0.43, "−0.3 to 0 eV": 0.44, "0 to 0.3 eV": 0.3, "0 to 1.5 eV": 0.29}, "shares_at_the_fermi_level_percent": {"Y 4d": 34, "Si 3p": 34, "Au 5d": 17, "the rest": 15}, "states_at_the_fermi_level_per_eV_per_atom_of_its_element": {"Y 4d": 0.49, "Au 5d": 0.12, "Si 3p": 0.48}}, "ground_state": {"method": "r²SCAN", "program": "our DFT code", "energy_above_hull_meV_per_atom": 45, "magnetic_order": "none"}, "notes_on_the_results": {"notes": ["Within 1.5 eV of the Fermi level the density of states, per eV and atom and averaged over about 0.1 eV, is highest (0.57) at the upper end of that range. Within 1.5 eV of the Fermi level it is lowest (0.19) at +0.75 eV.", "The remaining notes are on the crystal's structure and ground state.", "The crystal lies 45 meV per atom above another structure of this formula, one built by analogy with a form of RbAu₂Si, in space group Pnma."]}, "run_times": {"this_property": ["Our DFT code, r²SCAN single point with density of states (8 atoms, 405 k-points, 2,890-point k-mesh for the density of states): 27 s on 16 vCPUs (AMD EPYC)."]}}